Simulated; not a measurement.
{"formula": "ZrTaIr2", "space_group": "Pmma", "property": "plasma frequency and Fermi velocity", "method": {"name": "r²SCAN", "program": "The DFT code and BoltzTraP2 26.3.1", "known_error": "In our tests on 28 metals, its plasma frequencies missed the measured ones by 13% in the median and were mostly too high, most of all in the magnets Fe and FeSn, at 1.7 and 2.6 times the measured."}, "notes": ["BoltzTraP2 interpolated the bands from 660 irreducible k-points. The sums over the Fermi surface are at 300 K, without spin–orbit coupling. The plasma frequency is Drude's, unscreened. All electrons are taken to have one mean free path λ, which isn't calculated. Correlations that make electrons heavier are left out."], "structure": {"cell": {"a": 6.875, "b": 2.934, "c": 6.737}, "sites": [["Zr", "2e", 0.25, 0, 0.004], ["Ta", "2e", 0.25, 0, 0.4567], ["Ir", "4j", 0.0363, 0.5, 0.7225]], "relaxed_in": "r²SCAN", "starting_structure": "a calculated one from the Alexandria database"}, "values": {"plasma_frequency_eV": 4.34, "rms_fermi_velocity_1e5_m_per_s": 4.52, "resistivity_times_mean_free_path_1e-16_ohm_m2": 12.6, "lowest_plasma_frequency_eV": 3.7, "highest_plasma_frequency_eV": 5.34, "resistivity_times_mean_free_path_along_best_axis_1e-16_ohm_m2": 8.06, "resistivity_times_mean_free_path_along_worst_axis_1e-16_ohm_m2": 17.9}, "ground_state": {"method": "r²SCAN", "program": "dft", "energy_above_hull_meV_per_atom": 84, "magnetic_order": "none"}, "notes_on_the_results": {"notes": ["The plasma frequency is 5.34 eV along b, 3.79 along a and 3.70 along c, with a root mean square of 4.34. On their own k-mesh, these sums have 0.60 states per eV and atom at the Fermi level.", "The resistivity times λ is 8.06 × 10⁻¹⁶ Ω m² along b, 17.3 along c and 17.9 along a, with a harmonic mean of 12.6."]}, "run_times": {"this_property": ["r²SCAN single point with band energies (8 atoms, 330 k-points, bands at 108 k-points): 26 s on 4 vCPUs (Intel Xeon).", "r²SCAN single point with band energies, 4 runs (8 atoms, 330 k-points): from 11 s (bands at 256 k-points) to 24 s (bands at 320 k-points) on 16 vCPUs (Intel Xeon), summing to 72 s.", "BoltzTraP2, band interpolation and Boltzmann transport, 3 runs (8 atoms, 9 bands): from 4 s (108 irreducible k-points) to 6 s (660 irreducible k-points) on 4 vCPUs (AMD EPYC), summing to 15 s.", "Together these used 22 vCPU-minutes."]}}